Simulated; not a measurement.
{"formula": "Mn2Ge", "space_group": "P6_3/mmc", "property": "plasma frequency and Fermi velocity", "method": {"name": "r²SCAN", "program": "The DFT code and BoltzTraP2 26.3.1", "known_error": "In our tests on 28 metals, its plasma frequencies missed the measured ones by 13% in the median and were mostly too high, most of all in the magnets Fe and FeSn, at 1.7 and 2.6 times the measured."}, "notes": ["BoltzTraP2 interpolated the bands from 210 irreducible k-points. The sums over the Fermi surface are at 300 K, without spin–orbit coupling, averaged over magnetic domains. The plasma frequency is Drude's, unscreened. All electrons are taken to have one mean free path λ, which isn't calculated. Correlations that make electrons heavier are left out.", "These are the figures of the magnetic order that is given, and can change much with that order.", "The remaining notes are on the crystal's structure and ground state.", "A real form can lie above another if it is made at high pressure or temperature. DFT can also misrank two forms, as r²SCAN puts rutile above anatase, and hcp Co above bcc.", "A non-collinear magnetic order, of which none was calculated, may be lower.", "r²SCAN can give a metal moments that are too large, or that the real one lacks, and can choose the wrong order.", "r²SCAN's large moments on Mn made several metals' volumes over 5% too large in our tests."], "caution": "The crystal's structure or ground state is in some doubt; see the notes after the results.", "values": {"plasma_frequency_eV": 2.67, "rms_fermi_velocity_1e5_m_per_s": 3.08, "resistivity_times_mean_free_path_1e-16_ohm_m2": 22.6, "lowest_plasma_frequency_eV": 2.17, "highest_plasma_frequency_eV": 3.46, "resistivity_times_mean_free_path_along_best_axis_1e-16_ohm_m2": 13.4, "resistivity_times_mean_free_path_along_worst_axis_1e-16_ohm_m2": 34.4}, "structure": {"cell": {"a": 4.325, "c": 5.344}, "sites": [["Mn", "2a", 0, 0, 0], ["Mn", "2c", "1/3", "2/3", 0.25], ["Ge", "2d", "1/3", "2/3", 0.75]], "relaxed_in": "r²SCAN", "starting_structure": "a calculated one from the Materials Project"}, "ground_state": {"method": "r²SCAN", "program": "dft", "energy_above_hull_meV_per_atom": 29, "magnetic_order": "antiferromagnetic"}, "notes_on_the_results": {"notes": ["The plasma frequency is 2.17 eV in the ab plane and 3.46 along c, with a root mean square of 2.67.", "The resistivity times λ is 34.4 × 10⁻¹⁶ Ω m² in the ab plane and 13.4 along c, with a harmonic mean of 22.6.", "The remaining notes are on the crystal's structure and ground state.", "Another structure of this formula, one built by analogy with a form of Ni₂Ge, in space group Pnma, lies 15 meV per atom below the crystal.", "In its magnetic order, a distortion strains the crystal by up to 0.7% and shifts atoms by up to 0.04 Å, which is averaged out in the structure that is given."]}, "run_times": {"this_property": ["r²SCAN single point with band energies, 3 runs (12 atoms, 504 k-points, spin-polarised): from 30 s (bands at 84 k-points) to 1.7 min (bands at 320 k-points) on 16 vCPUs (AMD EPYC), summing to 3.5 min.", "BoltzTraP2, band interpolation and Boltzmann transport, 2 runs (12 atoms, 14 bands): 5 s (84 irreducible k-points) and 5 s (210 irreducible k-points) on 4 vCPUs (AMD EPYC).", "Together these used 56 vCPU-minutes."]}}